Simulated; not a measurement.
{"formula": "BaAg2SbAs", "space_group": "P4/nmm", "property": "orbital make-up of the electronic states", "method": {"name": "r²SCAN+rVV10, with Löwdin's projections of the states", "program": "our DFT code", "known_error": "In our tests on 61 crystals, our DFT code and VASP agreed within 0.05 eV on a centre and 1 point on a share nine times in ten, but another choice of orbitals often changes a share by 10 to 60% of itself, and typically moves a centre by 0.1 eV, or by 0.3 for an early metal's d and 0.7 for a metal's p."}, "notes": ["Our DFT code projects the states on free atoms' orbitals, made orthogonal by Löwdin's method, and our own script averages over energy, so counts and shares are approximate.", "A shell's centre is the mean energy of the middle 80% of its filled states, over all its element's atoms, and its marks are the means around their 10% and 90% points. Its count includes its share of the bonds, so a formally empty shell has one too.", "Energies are from the Fermi level, and states are counted down to −12 eV, or −17 for Ba 5p, Sb 5s, Sb 5p, As 4s and As 4p. A shell may have gaps between its marks, so its centre is a mean and needn't be a level. Weight in a distant band can pull a mark far out, and the centre too.", "Densities of states are of both spins, and are converged to about 5%, except beside narrow peaks and in dips. Those at the Fermi level are averaged over about 0.1 eV, so beside a steep edge they take in its tail.", "The rest of the states lies in shells that aren't named, such as most elements' outer s, or in no orbital, as between the atoms. Most metals' empty p shells aren't projected on, so their neighbours' counts and shares take in part of that weight.", "The empty d shell of Ba is projected on for the shares, and not for the counts.", "The d shell of Ba is wide enough to take in part of the neighbours' states, so its weight at the Fermi level can be too high.", "These states are calculated without spin–orbit coupling, which would split Ba 5p and Sb 5p."], "structure": {"origin_choice": 2, "cell": {"a": 4.767, "c": 10.98}, "sites": [["Ba", "2c", 0.25, 0.25, 0.264], ["Ag", "2a", 0.75, 0.25, 0], ["Ag", "2c", 0.25, 0.25, 0.609], ["Sb", "2c", 0.25, 0.25, 0.8609], ["As", "2b", 0.75, 0.25, 0.5]], "relaxed_in": "r²SCAN+rVV10", "starting_structure": "a calculated one from the Open Quantum Materials Database"}, "values": {"filled_shells": {"Ba 5p": {"electrons_per_atom": 6.0, "centre_eV": -13.51, "lower_mark_eV": -13.7, "upper_mark_eV": -12.8}, "Ag 4d": {"electrons_per_atom": 9.8, "centre_eV": -4.87, "lower_mark_eV": -5.6, "upper_mark_eV": -3.6}, "Sb 5s": {"electrons_per_atom": 1.7, "centre_eV": -9.3, "lower_mark_eV": -9.9, "upper_mark_eV": -4.9}, "Sb 5p": {"electrons_per_atom": 4.3, "centre_eV": -2.36, "lower_mark_eV": -5.3, "upper_mark_eV": -0.5}, "As 4s": {"electrons_per_atom": 1.8, "centre_eV": -10.75, "lower_mark_eV": -12.2, "upper_mark_eV": -5.2}, "As 4p": {"electrons_per_atom": 4.0, "centre_eV": -2.85, "lower_mark_eV": -5.9, "upper_mark_eV": -0.6}}, "states_at_the_fermi_level_per_eV_per_atom": 0.41, "mean_states_per_eV_per_atom_in_ranges_from_the_fermi_level": {"−1.5 to 0 eV": 0.51, "−0.3 to 0 eV": 0.45, "0 to 0.3 eV": 0.34, "0 to 1.5 eV": 0.21}, "shares_at_the_fermi_level_percent": {"Sb 5p": 38, "As 4p": 31, "Ag 4d": 13, "Ba 5d": 10, "As 4s": 2, "Sb 5s": 1, "the rest": 5}, "states_at_the_fermi_level_per_eV_per_atom_of_its_element": {"Ba 5d": 0.21, "Ag 4d": 0.14, "Sb 5s": 0.011, "Sb 5p": 0.78, "As 4s": 0.037, "As 4p": 0.63}}, "ground_state": {"method": "r²SCAN+rVV10", "program": "our DFT code", "energy_above_hull_meV_per_atom": 21, "magnetic_order": "none"}, "notes_on_the_results": {"notes": ["Within 1.5 eV of the Fermi level the density of states, per eV and atom and averaged over about 0.1 eV, is highest (0.68) at the lower end of that range. Within 1.5 eV of the Fermi level it is lowest (0.14) at +0.85 eV."]}, "run_times": {"this_property": ["Our DFT code, r²SCAN+rVV10 single point with density of states, 2 runs (10 atoms, 256 k-points, 1,176-point k-mesh for the density of states): 27 to 30 s each on 16 vCPUs (AMD EPYC).", "Of these, the runs added for the analysis of the shells (methods run: r²SCAN+rVV10) used 7.2 vCPU-minutes.", "Of these, the runs added for the analysis of the Fermi level (methods run: r²SCAN+rVV10) used 8.0 vCPU-minutes.", "A calculation may also rest on runs that weren't added for it."]}}